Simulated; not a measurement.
{"formula": "SnVS2", "space_group": "R-3m", "property": "electric field gradients and quadrupole couplings", "method": {"name": "r²SCAN", "program": "dft", "known_error": "In our tests on 74 crystals, none a known magnet or with a U, 83 quadrupole couplings lay typically 10% from the measured ones, but small ones can be far off, and in four salts with nearly degenerate d orbitals Fe's Mössbauer splittings were mostly 1.6 to 3 times too large."}, "notes": ["The gradients are for atoms at rest. Vzz is the tensor's principal value of largest size. A coupling is the size of eQVzz/h, for the isotope's tabulated quadrupole moment Q (Stone, IAEA, INDC(NDS)-0833, 2021).", "Spin–orbit coupling is left out, which can move the gradients at and beside Sn. In our tests it moved some heavy elements' by next to nothing, and Bi's in Bi₂Se₃ by over half.", "The gradients are those of the magnetic state, whose order, uneven filling of the orbitals or slight distortion can give a site a gradient or an asymmetry that the structure's symmetry forbids. Where it makes a site's atoms differ, the largest is given. An NQR line leaves out the hyperfine field of that order, which would split it.", "The remaining notes are on the crystal's structure and ground state.", "Without a U, r²SCAN can turn an insulating sulfide or selenide with moments into a metal, as r²SCAN did GaV₄S₈ in our tests, though most such metals had no gap in HSE06 either.", "r²SCAN can give a metal moments that are too large, or that the real one lacks, and can choose the wrong order."], "caution": "Some of these results are doubtful; see the notes after them.", "structure": {"cell": {"a": 3.387, "c": 24.926}, "sites": [["Sn", "3a", 0, 0, 0], ["V", "3b", 0, 0, 0.5], ["S", "6c", 0, 0, 0.111]], "relaxed_in": "r²SCAN", "starting_structure": "a calculated one from the Alexandria database"}, "values": {"sites": {"Sn": {"Vzz_1e21_V_per_m2": 9.3, "asymmetry": 0.1}, "V": {"Vzz_1e21_V_per_m2": -4.64, "asymmetry": 0.6, "Vzz_axis": "at 70° to its shortest bond (to S)", "isotope": "51V", "quadrupole_coupling_size_MHz": 5.84, "highest_NQR_line_MHz": 1.2}, "S": {"Vzz_1e21_V_per_m2": 3.44, "asymmetry": 0.32, "isotope": "33S", "quadrupole_coupling_size_MHz": 5.78, "highest_NQR_line_MHz": 2.94}}}, "ground_state": {"method": "r²SCAN", "program": "dft", "energy_above_hull_meV_per_atom": 104, "magnetic_order": "antiferromagnetic"}, "notes_on_the_results": {"notes": ["By Löwdin's projections, V's d orbitals hold 3.71 electrons, and dxy + dx²−y² − (dxz + dyz)/2 − dz² is −0.34, with z along the axis of Vzz. These counts move charge from anions to cations, so they compare only between sites with like neighbours, and to about 0.03 electron. A positive imbalance makes Vzz more positive, but uneven p orbitals, which aren't counted, often outweigh it.", "At Sn and S, a coarser mesh of k-points may change the gradient by up to a quarter, or by 0.04 × 10²¹ V/m² where it is small.", "The remaining notes are on the crystal's structure and ground state.", "Another structure of this formula, one built by analogy with a form of SnTaS₂, in space group P6_3/mmc, lies 12 meV per atom below the crystal.", "In its magnetic order, a distortion strains the crystal by up to 1.5% and shifts atoms by up to 0.01 Å, which is averaged out in the structure that is given."]}, "run_times": {"this_property": ["r²SCAN single point with electric field gradients, 2 runs (8 atoms, spin-polarised): 88 s (1,200 k-points) and 4.1 min (2,688 k-points) on 16 vCPUs (Intel Xeon).", "r²SCAN single point (8 atoms, 1,600 k-points, spin-polarised): 64 s on 16 vCPUs (AMD EPYC).", "Together these used 1.8 vCPU-hours."]}}